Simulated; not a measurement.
{"formula": "Zn3Se2S", "space_group": "Cc", "property": "Seebeck coefficient against doping and temperature", "of": {"carriers": "electrons"}, "method": {"name": "Boltzmann equation at a constant relaxation time, on HSE06's bands with spin–orbit coupling, as our own script fitted them to its levels and r²SCAN's", "program": "The DFT code and BoltzTraP2 26.3.1"}, "notes": ["BoltzTraP2 interpolated the bands from 262 k-points that symmetry leaves distinct, and misses further points near the edges by about 1 meV.", "Each mass is that of one parabolic band with as many electrons and the same conductivity or Seebeck coefficient.", "The values without an axis are for grains of all orientations side by side. In so low a symmetry the axes are the conductivity's principal ones, which are found anew at each doping and temperature.", "While one sign of carrier conducts, the coefficient depends on how the relaxation time changes with energy, and not on its length. The second set of values has scattering in proportion to the density of states, which in doped crystals missed measurements by more, nearly always falling short, and sometimes had the wrong sign.", "The highest power factor is sought among the dopings of 10¹⁷ to 10²¹ per cm³ that give the coefficient the carriers' own sign, and leave the Fermi level within 0.5 eV of the gap.", "Doping only moves the Fermi level in the static crystal's bands, which is crude at 10²¹ per cm³. Phonon drag and polarons are left out, and whether the crystal can be so doped or so heated isn't calculated.", "The remaining notes are on the crystal's structure and ground state.", "The gap in r²SCAN is typically 20 to 30% too narrow, by our tests."], "caution": "Some of these results are doubtful; see the notes after them.", "structure": {"cell": {"a": 6.825, "b": 11.823, "c": 6.822, "beta": 109.44}, "sites": [["Zn", "4a", 0, 0.0775, 0], ["Zn", "4a", 0.0034, 0.2432, 0.513], ["Zn", "4a", 0.0186, 0.4165, 0.0135], ["Se", "4a", 0.3817, 0.084, 0.1335], ["Se", "4a", 0.3826, 0.2521, 0.6334], ["S", "4a", 0.3823, 0.4187, 0.1342]], "relaxed_in": "r²SCAN", "starting_structure": "a calculated one from the Alexandria database"}, "values": {"net_doping_per_cm3": [1e+18, 1e+19, 1e+20, 1e+21], "seebeck_coefficient_microvolt_per_K": {"300 K": [-258, -96, -25, null], "600 K": [-347, -164, -50, null], "900 K": [-402, -212, -73, null]}, "seebeck_coefficient_with_scattering_by_density_of_states_microvolt_per_K": {"300 K": [-208, -64, -9, null], "600 K": [-295, -118, -19, null], "900 K": [-346, -159, -31, null]}, "seebeck_coefficient_by_axis_microvolt_per_K": {"best conducting": {"300 K": [-257, -96, -25, null], "600 K": [-347, -164, -49, null], "900 K": [-401, -212, -73, null]}, "second": {"300 K": [-258, -96, -25, null], "600 K": [-347, -164, -49, null], "900 K": [-402, -212, -73, null]}, "third": {"300 K": [-258, -97, -25, null], "600 K": [-348, -165, -50, null], "900 K": [-402, -213, -73, null]}}, "conductivity_over_relaxation_time_1e18_per_ohm_m_s": {"300 K": [0.17, 1.7, 13, null], "600 K": [0.16, 1.6, 13, null], "900 K": [0.16, 1.5, 12, null]}, "conductivity_over_relaxation_time_by_axis_1e18_per_ohm_m_s": {"best conducting": {"300 K": [0.18, 1.7, 13, null], "600 K": [0.17, 1.6, 13, null], "900 K": [0.16, 1.5, 12, null]}, "second": {"300 K": [0.17, 1.7, 13, null], "600 K": [0.16, 1.6, 13, null], "900 K": [0.16, 1.5, 12, null]}, "third": {"300 K": [0.17, 1.6, 13, null], "600 K": [0.16, 1.6, 13, null], "900 K": [0.15, 1.5, 12, null]}}, "fermi_level_above_the_conduction_band_bottom_eV": {"300 K": [0.0, 0.1, 0.42, null], "600 K": [-0.08, 0.08, 0.42, null], "900 K": [-0.17, 0.04, 0.4, null]}, "conductivity_mass_in_electron_masses": {"300 K": [0.16, 0.17, 0.22, null], "600 K": [0.17, 0.18, 0.22, null], "900 K": [0.18, 0.19, 0.23, null]}, "seebeck_mass_in_electron_masses": {"300 K": [0.16, 0.16, 0.18, null], "600 K": [0.16, 0.16, 0.18, null], "900 K": [0.16, 0.17, 0.18, null]}, "highest_power_factor_over_relaxation_time_1e10_W_per_m_K2_s": {"300 K": 1.6, "600 K": 4.4, "900 K": 7.8}, "doping_at_that_power_factor_per_cm3": {"300 K": 5e+18, "600 K": 2e+19, "900 K": 3e+19}, "seebeck_coefficient_at_that_power_factor_microvolt_per_K": {"300 K": -135, "600 K": -136, "900 K": -136}, "gap_of_these_bands_eV": 2.58}, "ground_state": {"method": "r²SCAN", "program": "dft", "energy_above_hull_meV_per_atom": 5, "magnetic_order": "none"}, "notes_on_the_results": {"notes": ["The bands are r²SCAN's, corrected by a fit to HSE06's own levels at 39 k-points. Near the edges the fit misses a point that is left out of it by about 4 meV, on average.", "The bands have a gap of 2.58 eV, against a gap of 2.01 eV in r²SCAN with spin–orbit coupling.", "Within 0.3 eV of their bottom, the conduction bands have minima at Γ (one valley).", "A null Seebeck coefficient at one doping is where the Fermi level would lie over 0.5 eV beyond the gap, which wasn't calculated."], "on_the_method": {"known_error": "In our only tests with gaps over 1 eV in r²SCAN, on three oxides and TiCoSb, whose gaps reach 2.2 eV, it fell short of all 14 measured coefficients, typically by a third."}}, "run_times": {"this_property": ["r²SCAN+SOC single point with band energies, 6 runs (12 atoms, 36 k-points): from 20 s (bands at 2 k-points) to 1.9 min (bands at 77 k-points) on 16 vCPUs (AMD EPYC), summing to 5.6 min.", "Gaussian-process model of a hybrid's correction to the bands, 3 runs: 2 to 3 s each on 4 vCPUs (AMD EPYC), summing to 8 s.", "HSE06+SOC single point with band energies, 3 runs (12 atoms, 20 k-points, light settings): from 5.3 min (bands at 9 k-points) to 5.9 min (bands at 12 k-points) on 16 vCPUs (AMD EPYC), summing to 17 min.", "BoltzTraP2, band interpolation and Boltzmann transport (12 atoms, 12 bands, 262 irreducible k-points): 8 s on 4 vCPUs (AMD EPYC).", "BoltzTraP2, band interpolation and search for valleys (12 atoms, 12 bands, 262 irreducible k-points): 5 s on 4 vCPUs (AMD EPYC).", "Together these used 6.0 vCPU-hours."]}}